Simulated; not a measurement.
{"formula": "V2AuAl", "space_group": "I4/mmm", "property": "electron–phonon coupling and superconductivity", "method": {"name": "An attempt at harmonic phonons and their coupling to the electrons by linear response in r²SCAN, without spin–orbit coupling, and then at the isotropic Eliashberg equations, with an assumed μ* of 0.13, the conventional value (arXiv:cond-mat/9604124), which we take at the phonons' root mean square energy", "program": "dft", "known_error": "In our tests on 39 superconductors it gave 0.3 to 5.5 times the measured transition temperature, and typically 1.3 times, on 20 its λ was typically 1.5 times the value inferred from experiment, and a few metals that hardly superconduct, or don't, got transitions of up to 12 K."}, "notes": ["Spin–orbit coupling is left out, which may matter with Au.", "The remaining notes are on the crystal's structure and ground state.", "r²SCAN can give a metal moments that are too large, or that the real one lacks, and can choose the wrong order.", "r²SCAN's large moments on V made several metals' volumes over 5% too large in our tests."], "caution": "Some of these results are doubtful; see the notes after them.", "values": {"electron_phonon_coupling_lambda": null, "superconducting_temperature_K": null}, "structure": {"cell": {"a": 3.728, "c": 8.557}, "sites": [["V", "4d", 0, 0.5, 0.25], ["Au", "2a", 0, 0, 0], ["Al", "2b", 0, 0, 0.5]], "relaxed_in": "r²SCAN", "starting_structure": "a calculated one from the Alexandria database"}, "ground_state": {"method": "r²SCAN", "program": "dft", "energy_above_hull_meV_per_atom": 0, "magnetic_order": "antiferromagnetic"}, "notes_on_the_results": {"notes": ["No value is given. The ground state has moments, which a run in PBEsol didn't keep, and this calculation is of the crystal without them.", "The run's numbers follow all the same. They may be far off.", "The DFT code relaxed the crystal again in r²SCAN, where its volume is 3.5% smaller. Linear response gave its harmonic phonons and their coupling to the electrons, on a mesh that stands for a supercell 11 Å wide. The electrons' smearing of 0.4 eV, with which the phonons were calculated, can hide a weak charge-density wave. For the sums over the Fermi surface, the phonons and their coupling were interpolated onto a much denser mesh.", "Coupling: λ = 0.29, with 0.56 states per eV per atom at r²SCAN's Fermi level. The phonons that couple have a logarithmic mean of 23.2 meV and a root mean square of 27.3 meV, so λ⟨ω²⟩ = 217 meV². That product goes inversely as the mass of the atoms that move, so it weighs light atoms most, and compares the strength of scattering only between crystals of like masses. The highest phonon is 44.1 meV.", "Phonons under 28.0 meV give half of λ. By wavevector, the 36% of the zone that couples most strongly gives half. The three lowest of the 12 branches give 20%. By the atoms that move, V gives 0.19, Au gives 0.06 and Al gives 0.04.", "Transition: the isotropic Eliashberg equations give none down to 0.1 K with an assumed repulsion of μ* = 0.13, or even 0.10.", "The coupling makes the electrons 1 + λ = 1.29 times as heavy, and with that their heat capacity over the temperature is γ = 6.78 mJ/(mol K²) per formula unit. The bands alone give a plasma energy of E = 4.7 eV and a Fermi speed of v = 0.47 × 10⁶ m/s, in the mean over directions. With no isotropic transition, no gap, penetration depth or coherence length is given.", "With an eighth of the points on the mesh for the Fermi surface, λ comes out within 1%. The full mesh's density of states is within 3% of the converged one. The phonons' own mesh wasn't refined. The phonons were calculated directly at none of the wavevectors that would double the primitive cell, so an instability there could be missed.", "The remaining notes are on the crystal's structure and ground state.", "The crystal's relaxation began in space group Immm with 4 atoms in the primitive cell, and ended within 0.03 Å of the higher symmetry of space group I4/mmm."]}, "run_times": {"this_property": ["r²SCAN single point (4 atoms, 147 k-points): 5 s on 4 vCPUs (Intel Xeon).", "r²SCAN relaxation (4 atoms, 600 k-points, 5 steps): 11 s on 4 vCPUs (Intel Xeon).", "r²SCAN relaxation (4 atoms, 3,888 k-points, 4 steps): 9 s on 16 vCPUs (Intel Xeon).", "r²SCAN DFPT electron–phonon coupling with its ground state, Boltzmann resistivity and Eliashberg equations (4 atoms, 9×9×9 k-mesh, 3×3×3 q-mesh, 22×22×22 fine k- and q-mesh): 8.2 min on 16 vCPUs (AMD EPYC).", "Together these used 2.2 vCPU-hours."]}}